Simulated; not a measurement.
{"formula": "Cu2In2SiS6", "space_group": "Cc", "property": "surface energy and band edges", "of": {"face": "(2 0 -1)", "terminations": ["Cu, with S at 0.25 Å, half a plane of S at 0.58 Å and S at 0.73 Å beneath it as cut", "half a plane of S, with S at 1.62 Å beneath it as cut"]}, "method": {"name": "r²SCAN on a slab", "program": "dft"}, "notes": ["The cut isn't flat, but goes round some atoms.", "The cut breaks 5.1 In–S (2.48 to 2.57 Å) and 3.9 Cu–S (2.40 to 2.42 Å) bonds per nm², for the two new faces together.", "The slab's two sides differ, so its energy and stress are their means, and any pair of numbers is in the order of the terminations.", "The slab is bare and stoichiometric. A learned potential (PET-OMat) chose its cut and starting positions, from which r²SCAN relaxed it, with its middle held.", "The remaining notes are on the crystal's structure and ground state.", "r²SCAN puts Cu's and Ag's filled d levels too high, so such a compound's gap is typically 0.6 to 1.1 eV too narrow, and can close."], "caution": "Some of these results are doubtful; see the notes after them.", "structure": {"cell": {"a": 11.919, "b": 6.812, "c": 12.011, "beta": 110.34}, "sites": [["Cu", "4a", 0, 0.1156, 0], ["Cu", "4a", 0.2008, 0.2714, 0.6548], ["In", "4a", 0.0167, 0.3814, 0.3053], ["In", "4a", 0.3416, 0.0711, 0.9984], ["Si", "4a", 0.267, 0.2407, 0.2401], ["S", "4a", 0.0196, 0.2276, 0.4967], ["S", "4a", 0.1906, 0.2607, 0.0536], ["S", "4a", 0.1947, 0.0119, 0.7912], ["S", "4a", 0.2143, 0.5, 0.3048], ["S", "4a", 0.3824, 0.2496, 0.6087], ["S", "4a", 0.4546, 0.242, 0.3069]], "relaxed_in": "r²SCAN", "starting_structure": "a calculated one from the Materials Project", "slab": {"atoms": 66, "thickness_A": 17.7, "surface_cell": {"a": 6.81, "b": 11.9, "gamma": 73.4}}}, "values": {"mean_surface_energy_J_per_m2": null, "ionisation_energy_eV": null, "electron_affinity_eV": null}, "ground_state": {"method": "r²SCAN", "program": "dft", "energy_above_hull_meV_per_atom": 47, "magnetic_order": "none"}, "notes_on_the_results": {"notes": ["More than 3.5 Å below the face, neighbouring atoms move 1.0 Å against each other as the slab relaxes, so it may no longer be a piece of this crystal. So its figures are unreliable, and none is given as a value."], "on_the_method": {"known_error": "None applies, since it gives no value."}}, "run_times": {"this_property": ["The learned potential PET-OMat, first guess at the structure, which DFT may not use (22 atoms): 9 s on 4 vCPUs (AMD EPYC).", "The learned potential PET-OMat, screening and relaxations of candidate slabs, 5 runs (at most 128 atoms): from 64 s (1 face) to 7.8 min (14 faces) on 16 vCPUs, summing to 17 min.", "r²SCAN single point, 37 runs: from 17 s (44 atoms, 6 k-points, cell with vacuum) to 7.4 min (132 atoms, 20 k-points, cell with vacuum) on 16 vCPUs, summing to 77 min.", "r²SCAN relaxation in a fixed cell, 8 runs (cell with vacuum): from 48 s (44 atoms, 8 k-points, 6 steps) to 8.6 min (88 atoms, 24 k-points, 10 steps) on 16 vCPUs (AMD EPYC), summing to 25 min.", "r²SCAN single point with band energies, 2 runs (bands at 17 k-points, cell with vacuum): 2.4 min (66 atoms, 15 k-points) and 6.8 min (88 atoms, 40 k-points) on 16 vCPUs (AMD EPYC).", "r²SCAN single point with band energies, 2 runs (22 atoms, bands at 1 k-point): 25 s (32 k-points) and 36 s (50 k-points) on 4 vCPUs (AMD EPYC).", "HSE06 single point (22 atoms, 32 k-points): 23 s on 32 vCPUs (AMD EPYC).", "HSE06 single point (44 atoms, 6 k-points, cell with vacuum): 2.6 min on 16 vCPUs (AMD EPYC).", "Together these used 35 vCPU-hours.", "These runs were for 9 cuts of its faces together."]}}